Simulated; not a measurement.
{"material": "amorphous Ge₁₄As₈Te₇₈", "nominal_atomic_percent": {"As": 8.0, "Ge": 14.0, "Te": 78.0}, "how_its_cells_were_made": "A learned potential (a NEP) cooled 6 melts of about 100 atoms (starting temperature 1200 K) at 0.7 K/ps, under 0.3 GPa, and another, PET-MAD, annealed them. VASP, in r²SCAN+rVV10 without spin, then relaxed each glass's atoms and volume at 0 K. The melts were cooled under a load, which was chosen to bring six trial glasses near their measured densities. So fast a quench leaves more disorder than a real glass has, and the composition may really crystallise or unmix.", "cell": "Number 6 of 6. One cell's values scatter about the glass's.", "atoms_in_the_cell": {"As": 8, "Ge": 14, "Te": 78}, "structure": {"method": "A learned potential's quench, last relaxed in r²SCAN+rVV10 by our DFT code.", "cubic_cell_side_angstrom": 15.21, "positions_angstrom": {"As": [[1.13, 11.68, 12.94], [8.31, 8.01, 3.09], [6.82, 6.0, 10.35], [3.48, 5.91, 8.54], [10.15, 11.35, 9.84], [7.73, 12.39, 6.2], [4.96, 13.13, 1.78], [8.13, 9.95, 9.48]], "Ge": [[10.82, 1.61, 12.43], [1.21, 13.94, 9.4], [3.4, 3.53, 7.91], [7.68, 2.28, 14.76], [4.61, 4.0, 1.66], [11.52, 14.79, 9.29], [0.35, 9.65, 6.47], [12.06, 2.67, 5.97], [8.53, 11.25, 1.31], [10.91, 3.69, 0.24], [0.72, 2.63, 5.94], [13.72, 11.73, 8.45], [9.09, 4.2, 3.53], [9.68, 10.14, 13.11]], "Te": [[7.43, 10.71, 11.87], [9.82, 3.22, 7.24], [8.45, 3.22, 12.19], [11.34, 11.22, 7.49], [3.82, 7.77, 1.84], [9.37, 6.79, 7.58], [11.08, 2.41, 3.48], [2.18, 11.25, 9.28], [14.16, 12.09, 0.19], [3.09, 3.55, 5.29], [13.72, 14.57, 1.61], [7.54, 13.41, 2.42], [13.61, 6.28, 14.75], [5.0, 11.6, 14.74], [2.94, 6.17, 11.07], [2.4, 14.69, 11.72], [3.64, 2.57, 13.0], [5.48, 5.96, 3.24], [12.72, 4.36, 1.99], [14.68, 9.66, 13.36], [5.1, 12.09, 6.28], [15.04, 0.64, 4.47], [1.24, 6.51, 7.33], [3.21, 10.59, 11.78], [13.98, 4.46, 5.87], [9.98, 6.47, 4.55], [14.06, 10.25, 2.88], [12.04, 2.21, 9.9], [13.44, 0.4, 13.26], [2.11, 0.51, 2.2], [14.96, 1.77, 15.14], [13.69, 8.46, 5.11], [1.56, 6.5, 2.82], [13.28, 6.5, 10.87], [4.61, 10.46, 4.02], [8.32, 14.85, 5.46], [10.07, 9.99, 3.03], [4.73, 13.89, 10.42], [8.96, 0.6, 8.05], [6.94, 3.35, 4.69], [5.97, 1.86, 2.43], [7.75, 12.88, 8.77], [10.15, 1.18, 0.04], [1.05, 3.64, 13.51], [8.64, 4.82, 1.02], [9.95, 14.43, 11.55], [1.98, 3.66, 2.17], [13.94, 13.35, 10.5], [9.09, 7.41, 10.38], [3.64, 14.49, 4.25], [1.89, 11.85, 0.26], [4.69, 15.19, 7.98], [1.32, 2.04, 8.45], [6.48, 6.37, 7.72], [12.58, 7.68, 8.47], [11.28, 13.72, 2.64], [13.02, 0.32, 6.55], [7.02, 14.84, 13.68], [11.77, 8.25, 0.75], [15.18, 4.79, 9.83], [2.08, 12.24, 3.75], [10.01, 12.23, 14.6], [6.68, 9.54, 0.48], [0.28, 12.29, 6.5], [12.87, 12.36, 4.42], [11.61, 9.77, 11.47], [11.54, 4.57, 13.15], [14.47, 2.29, 11.31], [5.22, 7.82, 11.35], [14.9, 9.37, 9.09], [5.76, 2.51, 8.47], [4.9, 4.66, 14.34], [2.64, 8.58, 5.92], [6.46, 1.3, 11.48], [4.55, 0.04, 0.14], [0.49, 8.14, 0.42], [6.79, 8.76, 5.07], [9.5, 7.9, 14.5]]}}, "density": {"method": "The volume that VASP's r²SCAN+rVV10 gave after the learned potential's quench.", "known_error": "It was about 4% under the measured density in 32 chalcogenide glasses and films.", "g_per_cm3": 5.46}, "thermal_conductivity": {"method": "Calculated by the harmonic theory of Allen and Feldman, in r²SCAN+rVV10 without spin, by our plane-wave PAW DFT code. That relaxed the cell's atoms again at its volume, to 0.003 eV/Å, and found its force constants by perturbation theory, at 300 eV and Γ. They were interpolated to 4×4×4 wavevectors. The long-ranged forces of the Born charges are left out in this cell, where the filled and empty levels at that k-point, which may be a defect's, lie within 0.5 eV, and the levels there are smeared by 0.05 eV. A mode's diffusivity sums its couplings to the others by the heat flux, and we gave that sum's delta function a Gaussian's standard deviation of 0.27 meV, which is four spacings of the lower half of the modes. The modes have Bose–Einstein statistics, and the structure is frozen at every temperature. Anharmonicity, the long free paths of sound waves, any electrons' heat and a film's interfaces are left out.", "known_error": "It usually reads low, and it failed its check on changes. For about 35 chalcogenide glasses and films at room temperature, it gave a median of about 0.75 of the measured value, and 0.6 to 1.15 for eight in ten. Most bulk selenides read about 0.7, as did Ge₂Sb₂Te₅, the best-measured film, while one laboratory's films and two Te-rich glasses mostly read high. It followed the changes among bulk Ge–Ga–Se glasses, but among like tellurides it did worse than assuming none. Other temperatures are unchecked, and many such glasses soften or crystallise below 600 K.", "at_300_k_w_per_m_k": 0.133, "along_x_y_and_z_at_300_k_w_per_m_k": [0.134, 0.132, 0.134], "by_temperature_w_per_m_k": {"100 K": 0.126, "150 K": 0.131, "200 K": 0.132, "250 K": 0.133, "300 K": 0.133, "400 K": 0.134, "500 K": 0.134, "600 K": 0.134}}, "run_times": ["r²SCAN+rVV10 relaxation, perturbation theory and Allen–Feldman sums in our DFT code (100 atoms): 3,534 s on 16 vCPUs (AMD EPYC)."]}